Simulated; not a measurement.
{"formula": "TiO2", "space_group": "C2/m", "property": "point defect", "of": {"defect": "S on O's site", "site": ["O", "4i", 0.133, 0, 0.5036]}, "method": {"name": "r²SCAN supercell at one k-point, searched from several starting structures in PBEsol, relaxed in VASP, given its energies by single points in our DFT code, corrected for its size, and set against HSE06's band edges", "program": "VASP 6.6.1 for the supercells' structures, with our DFT code for their energies, our DFT code for the band edges and the permittivity, and pydefect 0.10.1 for the correction", "known_error": "This sort of defect wasn't checked systematically, but donors' levels deeper than 0.1 eV were 0.4 eV from measured ones on average, and anion vacancies' 0.6 eV; formation energies were 0.5 eV off for Schottky and Frenkel pairs, nearly all in halides, and a like calculation of neutral oxygen vacancies was 0.8 eV off. All those tests but the oxygen vacancies' had VASP's energies for the supercells, and not our DFT code's. The cells weren't relaxed again in our DFT code, which would usually change the energies only slightly. A capture's relaxation and emission peak are more sensitive to that."}, "notes": ["The remaining notes are on the crystal's structure and ground state.", "In a wide-gap oxide of Ti, V, Nb, Ta, Mo or W, the gap in r²SCAN is typically 0 to 15% below the measured edge of absorption, by our tests."], "caution": "Some of these results are doubtful; see the notes after them.", "structure": {"cell": {"a": 12.187, "b": 3.733, "c": 6.561, "beta": 107.01}, "sites": [["Ti", "4i", 0.1007, 0, 0.2097], ["Ti", "4i", 0.1944, 0, 0.7827], ["O", "4i", 0.0583, 0, 0.8705], ["O", "4i", 0.133, 0, 0.5036], ["O", "4i", 0.264, 0, 0.1531], ["O", "4i", 0.3615, 0, 0.7942]], "relaxed_in": "r²SCAN", "starting_structure": "a calculated one from the Materials Project"}, "values": {"host_band_gap_eV": 4.38, "stable_charges": [4, 2, 0], "further_charges_may_be_stable": true, "transition_levels": [{"charges": "+4/+2", "above_valence_band_eV": 2.21, "below_conduction_band_eV": 2.17}, {"charges": "+2/0", "above_valence_band_eV": 2.62, "below_conduction_band_eV": 1.76}], "formation_energy_with_fermi_level_at_valence_band_top_eV": {"+4": null, "+3": -5.65, "+2": -3.79, "+1": -0.92, "0": 1.44}, "formation_energy_with_fermi_level_in_mid_gap_eV": null, "growth_for_these_energies": {"favours_the_defect": "most", "chemical_potentials_from_elements_at_0_K_eV": {"S": -0.77, "O": -3.51}, "in_equilibrium_with": ["solid TiS₂ from the Materials Project"]}, "capture_of_a_carrier": {"charge_before": 0, "captures": "hole", "zero_phonon_line_eV": 2.35, "relaxation_energy_eV": 1.22, "mean_phonon_energy_meV": 49, "huang_rhys_factor": 24.6, "classical_barrier_to_nonradiative_capture_eV": 0.26, "emission_peak_if_radiative_eV": 1.13, "emission_width_at_300_K_eV": 0.67}}, "ground_state": {"method": "r²SCAN", "program": "our DFT code", "energy_above_hull_meV_per_atom": 0, "magnetic_order": "none"}, "notes_on_the_results": {"notes": ["Charges from +4 to −2 were calculated, in a supercell of 96 atoms whose images lie 9.9 Å apart. There, at one mean-value k-point, away from Γ, VASP relaxed 23 defect structures with PBEsol, and then, with r²SCAN, the best at each charge that the defect held. A relaxation stops, often at its first step in the second functional, once it is predicted to gain under 4 meV more in the first or 8 meV in the second, and that gain is counted. One that runs out of steps may have up to 50 meV left. The size correction (after Kumagai and Oba) uses a static permittivity of 26 to 32 by axis. Of three sites it is on the one that is lowest at a charge of 0, by 0.49 and 0.66 eV in PBEsol. Its other charges were started only there, and on another site its levels may differ. Of the four sites that O has, only three were calculated.", "Aligned by the mean electrostatic potential, HSE06's valence-band top lies 0.63 eV below r²SCAN's, and its conduction-band bottom 0.57 eV above r²SCAN's, whose gap is 3.18 eV with the supercell's settings. Unless it is said below, a deep level stays put while those edges move, so its depth changes by that edge's shift.", "The formation energies and levels are from single points in our DFT code with r²SCAN, at the same k-point, on the structures that VASP relaxed: the perfect cell's and the defect's at charges of +4, +3, +2, +1 and 0. The elements' energies are our DFT code's too, as the chemical potentials are. The structures, the spins, the orbitals that decide which states count and the relaxation that follows a capture are VASP's. So are r²SCAN's own gap and band edges above, and the energy by which the perfect crystal traps a carrier, which therefore compares only roughly with the energies here.", "The level (+4/+2) takes more than one electron at once (negative U), and there the charge +3 lies 0.35 eV higher. The level (+2/0) takes more than one electron at once (negative U), and there the charge +1 lies 0.26 eV higher.", "At a charge of 0, it has 2 Ti at 2.12 to 2.22 Å, where O had 2 Ti at 1.76 to 1.85 Å, and lies 0.4 Å off the site. At a charge of +2, it has 1 O at 1.68 Å, where O had 2 Ti at 1.76 to 1.85 Å (of which 2 Ti are now 2.51 Å away), and lies 1.3 Å off the site. At a charge of +4, it has 2 O at 1.62 to 1.66 Å, where O had 2 Ti at 1.76 to 1.85 Å (of which 2 Ti are now 2.88 to 2.95 Å away), and lies 1.7 Å off the site.", "At a charge of 0 the defect can capture a hole from the valence-band top, which frees 2.35 eV. The atoms then move, by 4.9 amu^½ Å in mass-weighted distance, and give 1.22 eV to phonons, so the emission peaks at 1.13 eV. Of that relaxation, 0.26 eV is the correction for the cell's size, mostly for the ions' polarisation beyond it. The motion and its forces are only those within the cell. By the forces that set off that motion, the phonons' mean energy is 49 meV, and so the Huang–Rhys factor is 25. That makes the band 0.58 eV wide at half its height in the cold, and 0.67 eV at 300 K. The two states' parabolas cross 0.26 eV up, which is the classical barrier to capture without light. Any error in HSE06's gap passes into these energies. This capture is at the level (+1/0), 2.35 eV above the valence-band top and 2.03 eV below the conduction-band bottom. That isn't among the levels above, since the state at a charge of +1 misses being stable by 0.26 eV where it comes nearest. In that state, with one unpaired electron and 65% of the atoms' spin on one S, it has 2 Ti at 2.35 to 2.39 Å and 5 O at 2.57 to 2.83 Å, where O had 2 Ti at 1.76 to 1.85 Å and 4 O at 2.72 to 2.91 Å, and lies 1.0 Å off the site. Stiff modes rule the phonons' mean energy, so the Huang–Rhys factor is a lower bound. The hole is taken from its band's edge, though by this method it first traps itself in this crystal, by 0.63 eV, which would lower the zero-phonon line by as much. In our tests in GaN, this method's emission peaks were 0.15 to 0.9 eV too low.", "O₂ is taken as no richer than at 1000 K and 1 bar, and all else is at 0 K. With the Fermi level near enough to the valence-band top its energy is below zero, so it would form until it had pushed the Fermi level back.", "No charge more positive than +4 was calculated, though it may reach one, so a level may be missing, and the formation energy too high. An electron that might trap itself beside it wasn't sought. Only the nearest neighbours are listed, so longer bonds may be left out. In such a compound of Ti, HSE06's gap may be too wide as well as too narrow, and the levels' depths err with it. The edges' error also passes into the formation energies of charged states, and of those with a shallow or localised carrier.", "Another form of this crystal is 2 meV per atom lower, so this one may be unstable to a distortion that this supercell can't hold.", "With two or more holes, this defect may have a lower structure than the search found, since the atoms around it can then bond or move in more ways than were tried. So the values that this is likeliest to change aren't given, and the others are for the structures that were found."]}, "run_times": {"this_property": ["Our DFT code, r²SCAN single point, 7 runs: from 7 s (12 atoms, 72 k-points) to 2.9 min (96 atoms, 1 k-point, spin-polarised, charged cell) on 4 vCPUs, summing to 9.8 min.", "Our DFT code, HSE06 single point with band energies (12 atoms, 36 k-points, bands at 6 k-points): 52 s on 16 vCPUs (AMD EPYC).", "Our DFT code, r²SCAN single point with band energies (12 atoms, 135 k-points, bands at 4 k-points): 7 s on 4 vCPUs (AMD EPYC).", "Our DFT code, r²SCAN DFPT Γ-point phonons, permittivity and Born charges with their ground state (12 atoms, 72 k-points, further k-points of its own for the field's response): 17 s on 16 vCPUs (AMD EPYC).", "pydefect, finite-size charge corrections, 25 runs: 2 s each on 4 vCPUs, summing to 50 s.", "Its runs, timed or not, include those on the perfect crystal, and any on an element, but not those behind its hull of competing phases."]}}